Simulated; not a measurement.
{"formula": "Ag2MnAlSe4", "space_group": "I-4", "property": "phonon spectrum", "method": {"name": "harmonic phonons by finite displacements in r²SCAN+rVV10", "program": "The DFT code for the forces and phonopy 4.13 for the interpolation, with our own scripts for the force constants and sums", "known_error": "In our tests on crystals that r²SCAN makes magnetic metals, the highest optical frequency at Γ, without any longitudinal shift, was typically 4% from the measured one and at worst 19% (12 crystals), but it gave a stable ferromagnet (hcp Co) a large imaginary mode in two programs."}, "notes": ["The force constants are from frozen waves at 4 distinct wavevectors, on a superlattice that is at least 11 Å across. The softest waves were calculated again with more k-points.", "The electrons are smeared by 0.15 eV, which weakens any anomaly that comes from the Fermi surface.", "The sums over the modes are given whether or not the crystal survives to each temperature, and leave out anharmonicity, thermal expansion, the electrons' part and the spins' part.", "The k-points can move a metal's low modes far: in our tests a denser mesh raised one by half in one metal, and made a large imaginary one real in another.", "An instability that the Fermi surface causes between the calculated wavevectors could be missed, as could a weak one to a uniform strain.", "The Debye temperature is that of a Debye spectrum with the same mean frequency, and can lie far from the usual one, which rests on the sound waves.", "The dispersion's lines are in the reciprocal axes of the conventional cell, and run from Γ up to the wave that doubles the primitive cell. A point with * is interpolated, which is least sure for the lowest branches, and can make a real mode imaginary.", "Wavevectors q are in the reciprocal axes of the conventional cell.", "The remaining notes are on the crystal's structure and ground state.", "Without a U, r²SCAN+rVV10 can turn an insulating sulfide or selenide with moments into a metal, as r²SCAN did GaV₄S₈ in our tests, though most such metals had no gap in HSE06 either.", "r²SCAN+rVV10 can give a metal moments that are too large, or that the real one lacks, and can choose the wrong order."], "caution": "The crystal's structure or ground state is in some doubt; see the notes after the results.", "structure": {"cell": {"a": 5.897, "c": 11.292}, "sites": [["Ag", "2a", 0, 0, 0], ["Ag", "2c", 0, 0.5, 0.25], ["Mn", "2b", 0, 0, 0.5], ["Al", "2d", 0, 0.5, 0.75], ["Se", "8g", 0.2229, 0.2562, 0.6278]], "relaxed_in": "r²SCAN+rVV10", "starting_structure": "a calculated one from the Alexandria database"}, "values": {"has_imaginary_modes": false, "highest_frequency_cm-1": 348, "optical_frequencies_at_gamma_cm-1": [32, 32, 52, 60, 80, 80, 140, 140, 152, 154, 155, 160, 164, 164, 200, 235, 235, 237, 346, 346, 348], "frequencies_at_zone_boundary_cm-1": {"q = (1/2, 0, 1/2)": [27, 29, 39, 42, 53, 61, 69, 76, 104, 114, 133, 135, 146, 156, 163, 166, 167, 192, 235, 237, 243, 340, 343, 345], "q = (0, 0, 1)": [29, 29, 40, 40, 43, 43, 69, 69, 106, 107, 142, 142, 151, 154, 160, 160, 168, 189, 235, 235, 246, 339, 346, 346], "q = (1/2, 1/2, 0)": [30, 32, 36, 36, 41, 44, 62, 78, 111, 121, 137, 140, 151, 155, 157, 158, 174, 193, 233, 241, 243, 335, 341, 343]}, "dispersion_cm-1": {"(ζ, 0, 0)": {"ζ = 0": [0, 0, 0, 32, 32, 52, 60, 80, 80, 140, 140, 152, 154, 155, 160, 164, 164, 200, 235, 235, 237, 346, 346, 348], "ζ = 1/4*": [20, 24, 32, 39, 49, 56, 60, 76, 80, 132, 137, 148, 149, 157, 160, 165, 167, 196, 236, 236, 238, 344, 345, 346], "ζ = 1/2*": [26, 35, 36, 44, 56, 61, 65, 76, 97, 121, 133, 137, 145, 157, 162, 166, 167, 192, 235, 237, 242, 341, 343, 345], "ζ = 3/4*": [29, 36, 40, 41, 47, 52, 66, 71, 109, 117, 132, 137, 149, 156, 160, 162, 168, 190, 235, 237, 244, 339, 344, 345], "ζ = 1": [29, 29, 40, 40, 43, 43, 69, 69, 106, 107, 142, 142, 151, 154, 160, 160, 168, 189, 235, 235, 246, 339, 346, 346]}, "(ζ, ζ, 0)": {"ζ = 0": [0, 0, 0, 32, 32, 52, 60, 80, 80, 140, 140, 152, 154, 155, 160, 164, 164, 200, 235, 235, 237, 346, 346, 348], "ζ = 1/8*": [12, 16, 32, 35, 38, 54, 60, 78, 80, 135, 139, 151, 153, 155, 159, 164, 167, 198, 235, 236, 237, 345, 346, 347], "ζ = 1/4*": [23, 29, 32, 37, 53, 58, 65, 75, 82, 126, 136, 147, 150, 154, 161, 166, 168, 196, 235, 237, 240, 341, 344, 345], "ζ = 3/8*": [30, 32, 35, 37, 44, 52, 63, 77, 100, 123, 137, 142, 149, 154, 160, 163, 171, 194, 234, 239, 242, 337, 342, 343], "ζ = 1/2": [30, 32, 36, 36, 41, 44, 62, 78, 111, 121, 137, 140, 151, 155, 157, 158, 174, 193, 233, 241, 243, 335, 341, 343]}, "(0, 0, ζ)": {"ζ = 0": [0, 0, 0, 32, 32, 52, 60, 80, 80, 140, 140, 152, 154, 155, 160, 164, 164, 200, 235, 235, 237, 346, 346, 348], "ζ = 1/4*": [12, 12, 25, 33, 33, 52, 59, 79, 79, 140, 140, 150, 152, 154, 162, 163, 163, 197, 235, 235, 239, 346, 346, 347], "ζ = 1/2*": [22, 22, 35, 35, 41, 50, 64, 75, 75, 141, 141, 141, 153, 153, 162, 162, 165, 193, 235, 235, 242, 344, 346, 346], "ζ = 3/4*": [28, 28, 38, 38, 43, 46, 71, 71, 85, 126, 141, 141, 152, 154, 161, 161, 167, 190, 235, 235, 245, 341, 346, 346], "ζ = 1": [29, 29, 40, 40, 43, 43, 69, 69, 106, 107, 142, 142, 151, 154, 160, 160, 168, 189, 235, 235, 246, 339, 346, 346]}}, "density_of_states": {"bin_width_cm-1": 20, "percent_of_modes": [1, 13, 11, 9, 2, 3, 10, 12, 10, 4, 0, 9, 4, 0, 0, 0, 2, 10]}, "mean_frequency_cm-1": 150, "mean_frequency_by_element_cm-1": {"Ag": 80, "Mn": 175, "Al": 297, "Se": 142}, "debye_temperature_of_the_mean_frequency_K": 288, "widest_gap_cm-1": 89, "branch_groups": [{"branches": 17, "range_cm-1": [0, 174], "kinetic_energy_percent": {"Se": 55, "Ag": 35}}, {"branches": 1, "range_cm-1": [189, 200], "kinetic_energy_percent": {"Se": 89}}, {"branches": 3, "range_cm-1": [233, 246], "kinetic_energy_percent": {"Mn": 58, "Se": 42}}, {"branches": 3, "range_cm-1": [335, 348], "kinetic_energy_percent": {"Al": 82, "Se": 18}}], "zero_point_energy_meV_per_atom": 27.9, "vibrational_free_energy_meV_per_atom": {"50 K": 26, "100 K": 20, "200 K": -6, "298 K": -43, "600 K": -198, "1000 K": -463}, "vibrational_entropy_J_per_K_mol_atoms": {"50 K": 8.0, "100 K": 17.4, "200 K": 31.1, "298 K": 40.3, "600 K": 57.1, "1000 K": 69.8}, "isochoric_heat_capacity_J_per_K_mol_atoms": {"50 K": 10.1, "100 K": 17.0, "200 K": 22.0, "298 K": 23.5, "600 K": 24.6, "1000 K": 24.8}, "isochoric_specific_heat_at_298_K_J_per_g_K": 0.307, "mean_on_site_force_constant_N_per_m": {"Ag": 58, "Mn": 120, "Al": 155, "Se": 120}, "rms_displacement_along_one_axis_at_298_K_Å": {"Ag": 0.184, "Mn": 0.141, "Al": 0.135, "Se": 0.144}, "rms_displacement_along_one_axis_at_0_K_Å": {"Ag": 0.055, "Mn": 0.052, "Al": 0.056, "Se": 0.049}, "rms_displacement_by_axis_at_298_K_Å": {"Ag": {"c": 0.202, "perpendicular to c": 0.175}, "Mn": {"c": 0.139, "perpendicular to c": 0.141}, "Al": {"c": 0.138, "perpendicular to c": 0.134}, "Se": {"c": 0.149, "perpendicular to c": 0.141}}}, "ground_state": {"method": "r²SCAN+rVV10", "program": "dft", "energy_above_hull_meV_per_atom": 58, "magnetic_order": "ferromagnetic"}, "notes_on_the_results": {"notes": ["The zone's boundary is listed only where a wave doubles the cell. The softest mode there has 51% of its kinetic energy on Ag and 39% on Se. Ag moves furthest.", "The forces are those of its calculated ferromagnetic order at 0 K.", "The remaining notes are on the crystal's structure and ground state.", "The Mn ions lie on a symmetry axis and, by a rough count from the net moment, may have their d level partly filled. Uniform strains that split it led to no clearly lower state, but no run started from a Jahn–Teller distortion that alternates from ion to ion. So r²SCAN+rVV10 could have missed a gap that needs such a distortion, or an order of the orbitals or charges."]}, "run_times": {"this_property": ["r²SCAN+rVV10 single point, 85 runs (spin-polarised): from 26 s (8 atoms, 576 k-points) to 4.3 min (16 atoms, 288 k-points) on 16 vCPUs, summing to 3.0 h.", "phonopy, phonon spectrum and thermal properties from given force constants (8 atoms): 2 s on 4 vCPUs (AMD EPYC).", "phonopy, phonon density of states from given force constants (8 atoms): 2 s on 4 vCPUs (AMD EPYC).", "phonopy, phonon dispersion from given force constants (8 atoms): 2 s on 4 vCPUs (AMD EPYC).", "Together these used 48 vCPU-hours."]}}